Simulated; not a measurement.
{"material": "amorphous SiO₂/largely crystalline HfO₂ with an oxide layer of 75% Th and 25% Ba", "family": "dipole layers between amorphous silica and largely crystalline hafnia", "design": {"dopant": "Th", "codopant": "Ba", "share": 25}, "added_cations_1e14_per_cm2": {"Ba": 1.81, "Th": 5.44}, "method": "Learned potentials made this structure. NEP89 quenched the two films, and PET-MAD relaxed them, and then, with every mass set to 25 u, melted the middle of the stack at 5000 K, held it at 3200 K for 4.5 ps, cooled it to 1400 K in 9 ps and then to 100 K, and relaxed it. r²SCAN at 500 eV (PAW, Γ point, dipole correction) then relaxed it for up to 12 steps, towards 0.12 eV/Å. Atoms tagged 0 stayed where the potentials put them, and those tagged 2 moved as one body. The undoped stacks' and crystalline oxides' values were calculated beforehand in the DFT code, with the same PAW files. A threshold shift is the vacuum step of a blank, which is the same stack with a layer of HfO₂, less this stack's.", "check_against_measurements": "This method missed its check: for six elements, differences between mean shifts were 0.32 V off, where 0.25 was allowed and predicting no change gives 0.44. That supports a large change's direction, and not its size. The other quantities are unchecked. No measured shift was compared for Ba. No measured shift was compared for Th.", "limits": "There is no silicon channel, gate metal or fixed charge, and the layer was put at the interface by hand. The potentials have no explicit long-range electrostatics. PET-MAD's energies favour large dipoles more than r²SCAN's do, so it probably exaggerates differences between layers. The slab's free faces can set its gap. The melt's height is fixed by an assumed volume for each oxide, which the added thickness mostly repeats.", "note": "This is one small glass. Its step scatters from glass to glass by 0.6 to 1.2 V, depending on the layer, so only the mean of many is a prediction. A state's shares are as the DFT code divides it among the atoms, and another division would give other shares.", "zero_of_the_shifts": "The blank only adds HfO₂ to HfO₂, which should shift nothing, yet its vacuum step lies 0.26 ± 0.05 V from that of the stack with no layer, for an unknown cause. So the zero of these shifts is unsure by about that much, and those from the blank were mostly more negative than the measured ones.", "threshold_shift_of_all_cells_V": {"mean": -0.793, "standard_error": 0.072, "cells": 128, "mean_from_the_stack_with_no_layer": -0.529}, "r2SCAN": {"vacuum_step_hafnia_less_silica_eV": 0.023, "slab_gap_eV": 3.508, "highest_filled_state_shares": {"O": 0.92, "Si": 0.0, "Hf": 0.04, "Ba": 0.01, "Th": 0.02}, "lowest_empty_state_shares": {"O": 0.61, "Si": 0.35, "Hf": 0.0, "Ba": 0.02, "Th": 0.01}, "threshold_shift_V": -0.939, "largest_force_left_eV_per_angstrom": 1.182, "dopants": {"Ba": {"effective_coordination_number": 4.5, "oxygen_bond_angstrom": 2.657, "share_of_its_oxygens_on_Si": 0.8, "share_of_its_oxygens_on_Hf": 0.3}, "Th": {"effective_coordination_number": 5.74, "oxygen_bond_angstrom": 2.347, "share_of_its_oxygens_on_Si": 0.21, "share_of_its_oxygens_on_Hf": 0.71}}, "Si_O_Si_bridges": 42, "oxygens_on_one_Si": 11, "O_O_bonds": 0}, "structure_from_the_learned_potentials": {"cell_angstrom": [10.5, 10.5, 30.0], "elements": "O O O O O O O O O O Si O O Si O Si O Si Si Si O O Si O Si Si O O O O O O O O O Si Si Si Si O O O O Si Si Si Si O O O O O O Si O Si Si Si O Si Si O O O Si O O O O O O O O O Hf O O Hf O O O O Hf Hf O Hf Hf O O O O O O O Hf Hf Hf O O O Hf O O O O Hf O O O O O Hf Hf O O O O Hf O O O Hf Hf O O Hf Hf O O O Hf O Hf O O Hf Hf O Hf O Hf O O O O O O O O O Ba O O Th Th O O Th Ba O Th Th O O Th O", "tags": "1111110101100110011011001100011111101000000011001010110101000101010000002122121222221111211211111221122111122212122222112121221122222111112122111111111111111111111111", "positions_angstrom": [[9.044, 7.581, 10.687], [1.73, 6.632, 12.552], [9.048, 0.279, 11.258], [9.893, 2.72, 10.562], [9.593, 8.002, 13.291], [8.347, 6.978, 16.102], [4.453, 9.65, 6.945], [4.173, 6.624, 13.754], [8.537, 1.467, 6.496], [2.698, 8.688, 14.456], [1.972, 6.046, 11.083], [7.376, 3.233, 5.183], [0.946, 4.693, 7.185], [2.454, 2.756, 13.083], [5.795, 10.448, 10.718], [6.876, 3.673, 9.107], [5.668, 2.308, 6.708], [5.828, 9.03, 11.585], [0.98, 3.128, 10.596], [7.638, 4.477, 6.224], [5.502, 4.909, 12.21], [7.139, 2.031, 9.575], [7.037, 1.801, 5.968], [3.736, 7.984, 9.004], [7.126, 4.758, 12.072], [9.234, 1.307, 10.137], [4.227, 7.091, 6.597], [0.634, 2.072, 6.776], [2.06, 8.692, 7.078], [7.254, 8.799, 12.295], [1.162, 4.635, 11.065], [3.527, 5.958, 10.486], [7.799, 6.181, 12.49], [7.322, 4.444, 10.449], [6.305, 8.436, 17.55], [10.15, 5.696, 7.209], [5.299, 9.254, 16.58], [1.544, 3.213, 7.514], [5.978, 0.838, 9.355], [6.539, 0.26, 5.591], [0.088, 8.867, 8.911], [5.784, 6.479, 8.574], [7.687, 3.846, 7.722], [4.573, 2.698, 7.834], [4.185, 8.237, 14.009], [4.654, 6.891, 9.727], [0.469, 8.68, 7.329], [9.09, 5.178, 6.084], [5.583, 7.663, 10.777], [5.279, 3.87, 8.749], [4.62, 9.12, 12.675], [10.352, 9.984, 6.553], [1.122, 6.922, 10.011], [8.463, 7.665, 12.243], [9.738, 0.863, 8.683], [10.118, 7.267, 9.553], [5.798, 6.813, 6.966], [4.523, 5.063, 13.479], [4.536, 1.378, 8.79], [9.944, 0.983, 7.083], [3.575, 8.362, 7.415], [5.35, 8.557, 15.078], [6.461, 5.6, 6.137], [7.567, 3.731, 13.215], [6.073, 9.755, 6.808], [1.89, 2.222, 11.595], [9.519, 5.755, 8.702], [6.605, 8.215, 6.656], [3.15, 3.108, 7.173], [6.627, 10.364, 8.224], [1.504, 2.949, 9.102], [10.481, 7.232, 6.812], [4.703, 1.395, 22.999], [9.987, 5.28, 21.208], [1.201, 8.116, 24.389], [1.198, 9.37, 22.806], [8.662, 7.948, 18.877], [6.45, 5.532, 23.289], [8.434, 2.73, 18.892], [1.203, 6.645, 23.001], [6.449, 4.157, 24.759], [8.197, 9.372, 22.806], [9.95, 5.533, 23.289], [4.703, 2.864, 24.391], [2.417, 4.198, 15.864], [1.198, 3.868, 20.567], [1.942, 9.677, 16.117], [8.375, 5.4, 19.237], [8.2, 6.648, 22.999], [1.347, 7.803, 19.51], [2.953, 10.221, 21.17], [1.204, 4.119, 22.809], [9.88, 8.089, 21.083], [6.543, 0.088, 21.207], [2.854, 6.453, 19.21], [1.095, 9.374, 20.72], [2.909, 1.407, 18.822], [2.952, 1.717, 24.816], [2.95, 4.158, 24.767], [1.242, 0.142, 19.18], [8.178, 3.907, 20.577], [9.946, 1.718, 24.816], [2.953, 6.968, 24.817], [6.297, 2.876, 20.248], [0.862, 0.351, 14.879], [4.227, 4.577, 16.891], [0.404, 8.596, 16.718], [6.45, 9.408, 24.764], [8.201, 1.4, 22.99], [4.701, 6.647, 22.997], [6.408, 5.251, 21.131], [9.948, 0.282, 23.29], [4.695, 3.962, 20.735], [6.449, 6.966, 24.816], [9.951, 6.968, 24.815], [4.707, 9.371, 22.804], [4.698, 4.12, 22.808], [2.95, 0.282, 23.289], [1.061, 5.299, 19.149], [6.562, 8.159, 20.641], [1.2, 1.395, 23.006], [4.867, 9.512, 20.661], [4.702, 8.116, 24.389], [9.931, 0.126, 21.057], [2.951, 9.409, 24.758], [8.201, 2.866, 24.385], [9.938, 1.362, 19.236], [10.046, 4.562, 15.498], [8.201, 4.124, 22.803], [6.455, 1.715, 24.814], [8.2, 8.117, 24.39], [9.949, 4.16, 24.76], [6.453, 0.28, 23.288], [2.894, 5.313, 21.111], [1.069, 2.652, 18.697], [10.041, 6.622, 19.712], [8.196, 9.311, 20.646], [4.506, 5.084, 19.081], [1.201, 2.868, 24.393], [3.015, 2.741, 20.456], [2.952, 5.53, 23.294], [9.946, 9.409, 24.761], [4.213, 7.827, 19.731], [9.996, 2.789, 20.816], [8.22, 0.015, 18.969], [6.124, 0.168, 16.396], [4.673, 0.405, 19.18], [9.797, 0.985, 17.174], [1.066, 3.185, 13.836], [6.106, 5.375, 17.065], [5.961, 1.634, 14.168], [3.12, 4.323, 13.046], [7.186, 2.863, 16.249], [0.671, 2.314, 16.093], [7.71, 4.882, 15.502], [3.499, 1.735, 13.648], [2.357, 1.057, 16.897], [6.537, 1.708, 18.17], [0.807, 9.712, 12.583], [4.319, 2.752, 17.823], [1.246, 5.467, 14.539], [8.74, 8.968, 16.869], [3.191, 6.259, 17.27], [5.111, 4.426, 14.844], [6.399, 6.647, 18.991], [3.757, 9.301, 16.988]]}, "structure_after_r2SCAN": {"cell_angstrom": [10.5, 10.5, 30.0], "elements": "O O O O O O O O O O Si O O Si O Si O Si Si Si O O Si O Si Si O O O O O O O O O Si Si Si Si O O O O Si Si Si Si O O O O O O Si O Si Si Si O Si Si O O O Si O O O O O O O O O Hf O O Hf O O O O Hf Hf O Hf Hf O O O O O O O Hf Hf Hf O O O Hf O O O O Hf O O O O O Hf Hf O O O O Hf O O O Hf Hf O O Hf Hf O O O Hf O Hf O O Hf Hf O Hf O Hf O O O O O O O O O Ba O O Th Th O O Th Ba O Th Th O O Th O", "tags": "1111110101100110011011001100011111101000000011001010110101000101010000002122121222221111211211111221122111122212122222112121221122222111112122111111111111111111111111", "positions_angstrom": [[9.174, 7.634, 10.786], [1.836, 6.626, 12.63], [9.442, -0.046, 11.268], [10.176, 2.479, 10.788], [9.54, 8.271, 13.453], [8.753, 6.73, 15.837], [4.453, 9.65, 6.945], [4.406, 6.396, 13.6], [8.537, 1.467, 6.496], [2.967, 8.303, 14.532], [2.032, 5.99, 11.18], [7.376, 3.233, 5.183], [0.946, 4.693, 7.185], [2.886, 2.565, 12.808], [5.81, 10.435, 10.71], [6.876, 3.673, 9.107], [5.668, 2.308, 6.708], [5.856, 9.01, 11.544], [1.211, 3.054, 10.66], [7.638, 4.477, 6.224], [5.778, 4.894, 11.931], [7.01, 2.08, 9.611], [7.037, 1.801, 5.968], [3.736, 7.984, 9.004], [7.401, 4.833, 11.88], [9.657, 1.076, 10.253], [4.227, 7.091, 6.597], [0.634, 2.072, 6.776], [2.06, 8.692, 7.078], [7.28, 8.867, 12.272], [1.26, 4.57, 11.116], [3.571, 5.974, 10.514], [7.96, 6.256, 12.496], [7.569, 4.548, 10.263], [6.805, 8.43, 17.166], [10.15, 5.696, 7.209], [5.736, 9.182, 16.218], [1.544, 3.213, 7.514], [5.978, 0.838, 9.355], [6.539, 0.26, 5.591], [0.088, 8.867, 8.911], [5.784, 6.479, 8.574], [7.687, 3.846, 7.722], [4.573, 2.698, 7.834], [4.412, 7.996, 13.912], [4.671, 6.892, 9.732], [0.469, 8.68, 7.329], [9.09, 5.178, 6.084], [5.688, 7.663, 10.702], [5.279, 3.87, 8.749], [4.596, 8.975, 12.58], [10.352, 9.984, 6.553], [1.16, 6.872, 10.081], [8.538, 7.795, 12.313], [9.738, 0.863, 8.683], [10.174, 7.258, 9.605], [5.798, 6.813, 6.966], [4.78, 4.861, 13.194], [4.536, 1.378, 8.79], [9.944, 0.983, 7.083], [3.575, 8.362, 7.415], [5.7, 8.3, 14.816], [6.461, 5.6, 6.137], [7.967, 3.728, 12.871], [6.073, 9.755, 6.808], [2.386, 2.104, 11.274], [9.519, 5.755, 8.702], [6.605, 8.215, 6.656], [3.15, 3.108, 7.173], [6.627, 10.364, 8.224], [1.504, 2.949, 9.102], [10.481, 7.232, 6.812], [5.319, 1.275, 22.409], [10.601, 5.159, 20.614], [1.817, 7.996, 23.799], [1.814, 9.25, 22.215], [9.215, 7.839, 18.347], [7.066, 5.412, 22.698], [9.104, 2.574, 18.283], [1.819, 6.525, 22.411], [7.065, 4.037, 24.168], [8.813, 9.252, 22.216], [10.566, 5.413, 22.698], [5.319, 2.744, 23.8], [2.888, 3.963, 15.536], [1.765, 3.719, 20.014], [2.262, 9.662, 16.126], [8.988, 5.241, 18.647], [8.816, 6.528, 22.408], [1.929, 7.628, 18.968], [3.544, 10.175, 20.541], [1.82, 3.999, 22.219], [10.487, 7.949, 20.515], [7.159, -0.048, 20.63], [3.451, 6.321, 18.742], [1.715, 9.211, 20.141], [3.544, 1.242, 18.376], [3.568, 1.597, 24.226], [3.566, 4.038, 24.177], [1.931, -0.209, 18.452], [8.804, 3.769, 20.001], [10.562, 1.598, 24.226], [3.568, 6.848, 24.226], [6.942, 2.755, 19.688], [1.465, 0.07, 14.592], [4.72, 4.375, 16.444], [0.894, 8.119, 16.366], [7.066, 9.288, 24.174], [8.817, 1.28, 22.4], [5.317, 6.527, 22.407], [7.012, 5.133, 20.533], [10.564, 0.162, 22.699], [5.32, 3.825, 20.149], [7.065, 6.846, 24.225], [10.566, 6.848, 24.224], [5.323, 9.251, 22.214], [5.314, 4.0, 22.217], [3.566, 0.162, 22.698], [1.648, 5.129, 18.549], [7.156, 8.01, 20.094], [1.816, 1.275, 22.415], [5.486, 9.364, 20.095], [5.318, 7.996, 23.798], [10.591, -0.022, 20.444], [3.567, 9.289, 24.167], [8.817, 2.746, 23.795], [10.499, 1.168, 18.699], [10.615, 4.478, 15.292], [8.817, 4.004, 22.213], [7.071, 1.595, 24.223], [8.816, 7.997, 23.8], [10.565, 4.04, 24.17], [7.069, 0.16, 22.698], [3.49, 5.206, 20.546], [1.668, 2.405, 18.308], [10.628, 6.491, 19.117], [8.782, 9.151, 20.069], [5.073, 5.004, 18.512], [1.817, 2.748, 23.803], [3.635, 2.636, 19.95], [3.568, 5.41, 22.703], [10.562, 9.289, 24.171], [4.794, 7.704, 19.179], [10.555, 2.65, 20.305], [8.752, -0.082, 18.443], [6.533, 0.07, 15.858], [5.337, 0.278, 18.648], [10.55, 0.521, 16.721], [1.416, 2.688, 13.501], [6.632, 5.141, 16.544], [6.449, 1.512, 13.674], [3.424, 4.153, 12.698], [7.852, 2.576, 15.679], [1.229, 2.261, 15.647], [8.313, 4.649, 15.108], [4.014, 1.611, 13.337], [2.988, 1.074, 16.442], [7.129, 1.547, 17.647], [1.262, 9.435, 12.477], [4.948, 2.618, 17.414], [1.84, 5.938, 15.033], [9.197, 8.725, 16.215], [3.584, 6.135, 16.706], [5.479, 4.14, 14.454], [7.038, 6.478, 18.409], [4.214, 9.306, 16.686]]}, "run_times": ["melt and quench of 2 cells with the learned potential PET-MAD, 64 runs (166 atoms): 2,287 to 4,981 s each on 4 vCPUs (AMD EPYC, Intel Xeon).", "r²SCAN relaxation, 128 runs (166 atoms): 161 to 1,592 s each on 16 vCPUs (AMD EPYC, Intel Xeon).", "HSE06 single point, 4 runs (166 atoms): 442 to 631 s each on 16 vCPUs (AMD EPYC)."]}